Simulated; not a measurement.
{"pair": "F–Ir", "atomic_numbers": [9, 77], "series": ["Short-range repulsion between F and another atom", "Short-range repulsion between Ir and another atom"], "about": "The energy of two neutral atoms as they're pushed together, over that of the separate atoms in the same method. It sets how an ion scatters and slows in plasma etching, sputtering and implantation. Each value is that of the lowest electronic state found with the nuclei at rest. A real collision can be too fast to stay in that state, and can eject electrons, and in a solid the neighbours change the last few eV.", "method": "All-electron calculations in PySCF, spin-unrestricted, with scalar relativity (spin-free X2C), Gaussian nuclei, density fitting and no spin–orbit coupling. The basis is Dyall's uncontracted all-electron triple-zeta one, to which we added even-tempered diffuse functions, and d and f functions in its gaps. It has no counterpoise correction. Of the functionals, r²SCAN is the main one, and only ωB97M-V has a term for dispersion.", "search": "At each distance r²SCAN searched the spins and the numbers of filled σ, π, δ and φ orbitals, in the like double-zeta basis, with real orbitals and the symmetry C2v. It moved one electron at a time, tried the neighbouring distances' configurations and orbitals, and tried opposite spins on the two atoms. The other methods ranked up to twelve of its configurations within 2 eV of its lowest, in that basis. Its own lowest few and each of theirs were then run in the triple-zeta basis, where each method gives its lowest. They all start from r²SCAN's orbitals, so they can miss a state that it puts higher or lacks, as where Hartree–Fock would part the two spins further, or slide into another of the same symmetry. No solution's stability was tested, so one may be a saddle point, and too high. For each free atom, up to eight within 2 eV were run in every method. A d-block atom was also run from every high-spin filling of its s and d orbitals, and of their hybrids. Under about 100 eV, Hartree–Fock then made a like search of its own for the pair, and gives the lower of its two results. MP2 and CCSD(T) weren't run on that search's states.", "correlated_methods": "CCSD(T) is unrestricted MP2 in the triple-zeta basis, plus the difference between CCSD(T) and MP2 in the double-zeta one, without its highest empty orbitals. For the pair it's the lowest over the configurations that are lowest in r²SCAN, ωB97M-V or MP2. A run with an amplitude over 0.6 has broken down, and isn't counted, for the pair or for an atom. CCSD(T) also needs the same Hartree–Fock determinant in both bases. So under 100 eV it isn't given where a jump in the difference between their MP2 correlation energies suggests otherwise, as at about 0.2% of points. MP2 and CCSD(T) correlate the outer 38 of the 86 electrons, and are given only at distances where a gap still lies between those and the rest. In MP2 tests of four heavy pairs that freeze shallow shells, that raised the repulsion by up to 4% at 20 to 110 eV, and by up to 16% at a few eV.", "formulas": "ZBL, Kr–C and Molière aren't calculations of this pair. They're the general screened Coulomb formulas that simulators of sputtering and implantation use, with the last two on Firsov's screening length, as in SDTrimSP's manual (Mutzke et al., report IPP 2019-02).", "numerical_checks": "A sample of 89 pairs was searched again, about twice as widely. Atoms with open d shells are the hardest to search, and there is one such atom in 39 of those pairs, and two in 14. Of the sample's 1845 distances, the second search was over 0.05 eV lower at 5 (at worst by 0.08 eV, for Mg–La at 2.2 Å, or 4% of its energy of 2.11 eV), and the first at 4 (at worst by 0.12 eV, for Br–Zr at 2 Å, or 7.1% of its energy of -1.67 eV). At 24 test geometries of 12 pairs, a much finer grid, exact integrals on the same density, and dropping fewer nearly dependent functions each moved r²SCAN's repulsion by at most 0.004 eV, and at most 0.7%.", "lab_check": "This sort of pair hasn't been checked against measurements, which we have only for pairs of noble gases. Pairs of noble gases missed our check against 26 curves of 14 pairs, which were fitted to the scattering of fast beams between 1954 and 1974, and mostly come from one review (Leonas, Sov. Phys. Usp. 15, 266 (1973)). At the middles of those curves, from 0.4 to 78 eV, r²SCAN's closest approach is off by a mean 5.4% (the mark was 5%, the signed mean is +3.7% and the worst 13%), CCSD(T)'s by 5.4% and the ZBL formula's by 9.7%. In its changes between pairs, of a mean 0.61 Å, r²SCAN is off by 21% (the mark was a third), with the right sign in 219 of the 222 over 0.1 Å.", "doubts": ["All the methods lack spin–orbit coupling, which is strong in Ir. In rough tests of six pairs with W, Pt, Pb or Bi (smeared r²SCAN without spin, in the double-zeta basis), it raised the repulsion by 8 to 48% at 2 to 5 eV, and moved it by up to 5% near 35 eV, and by at most 0.6% over 200 eV. So the last few eV are probably too low, and the free atom's spin needn't be the real one's."], "free_atoms_in_r²SCAN": {"F": {"spin": 1, "highest_filled_level_eV": -10.77}, "Ir": {"spin": 3, "highest_filled_level_eV": -5.71}}, "energies_eV": [{"distance_Å": 0.2, "r²SCAN": 10771.1, "LDA": 10760.6, "PBE0": 10768.5, "ωB97M-V": 10770.2, "Hartree–Fock": 10767.2, "MP2": 10766.0, "CCSD(T)": 10766.7, "ZBL": 11957.8, "Kr–C": 11185.8, "Molière": 10936.4}, {"distance_Å": 0.25, "r²SCAN": 6640.5, "LDA": 6630.1, "PBE0": 6639.2, "ωB97M-V": 6641.4, "Hartree–Fock": 6642.2, "ZBL": 7332.0, "Kr–C": 6861.9, "Molière": 6898.9}, {"distance_Å": 0.3, "r²SCAN": 4274.1, "LDA": 4265.8, "PBE0": 4273.2, "ωB97M-V": 4274.9, "Hartree–Fock": 4276.0, "MP2": 4271.2, "CCSD(T)": 4272.9, "ZBL": 4761.4, "Kr–C": 4457.0, "Molière": 4650.4}, {"distance_Å": 0.35, "r²SCAN": 2846.4, "LDA": 2839.6, "PBE0": 2845.7, "ωB97M-V": 2846.9, "Hartree–Fock": 2847.3, "MP2": 2842.4, "CCSD(T)": 2844.1, "ZBL": 3226.9, "Kr–C": 3015.6, "Molière": 3279.8}, {"distance_Å": 0.4, "r²SCAN": 1971.1, "LDA": 1964.9, "PBE0": 1970.5, "ωB97M-V": 1971.6, "Hartree–Fock": 1972.2, "MP2": 1967.3, "CCSD(T)": 1969.0, "ZBL": 2261.2, "Kr–C": 2105.1, "Molière": 2387.6}, {"distance_Å": 0.45, "r²SCAN": 1407.0, "LDA": 1401.2, "PBE0": 1406.5, "ωB97M-V": 1407.6, "Hartree–Fock": 1408.5, "MP2": 1403.8, "CCSD(T)": 1405.2, "ZBL": 1627.6, "Kr–C": 1506.9, "Molière": 1778.0}, {"distance_Å": 0.5, "r²SCAN": 1022.2, "LDA": 1016.8, "PBE0": 1021.7, "ωB97M-V": 1022.8, "Hartree–Fock": 1024.2, "MP2": 1019.4, "CCSD(T)": 1020.7, "ZBL": 1197.5, "Kr–C": 1101.4, "Molière": 1346.5}, {"distance_Å": 0.6, "r²SCAN": 550.6, "LDA": 546.3, "PBE0": 550.2, "ωB97M-V": 551.0, "Hartree–Fock": 552.0, "MP2": 548.3, "CCSD(T)": 549.3, "ZBL": 682.7, "Kr–C": 618.8, "Molière": 800.1}, {"distance_Å": 0.7, "r²SCAN": 305.4, "LDA": 301.7, "PBE0": 305.0, "ωB97M-V": 305.6, "Hartree–Fock": 306.5, "MP2": 303.5, "CCSD(T)": 304.3, "ZBL": 410.1, "Kr–C": 366.2, "Molière": 491.1}, {"distance_Å": 0.8, "r²SCAN": 175.6, "LDA": 172.3, "PBE0": 175.3, "ωB97M-V": 175.7, "Hartree–Fock": 177.2, "MP2": 174.2, "CCSD(T)": 175.0, "ZBL": 256.1, "Kr–C": 225.4, "Molière": 308.2}, {"distance_Å": 0.9, "r²SCAN": 103.5, "LDA": 100.3, "PBE0": 103.3, "ωB97M-V": 103.7, "Hartree–Fock": 106.2, "MP2": 102.5, "CCSD(T)": 103.4, "ZBL": 164.7, "Kr–C": 142.8, "Molière": 196.6}, {"distance_Å": 1.0, "r²SCAN": 60.68, "LDA": 57.75, "PBE0": 60.64, "ωB97M-V": 61.0, "Hartree–Fock": 64.13, "MP2": 59.92, "CCSD(T)": 60.95, "ZBL": 108.6, "Kr–C": 92.53, "Molière": 127.0}, {"distance_Å": 1.1, "r²SCAN": 34.16, "LDA": 31.53, "PBE0": 34.24, "ωB97M-V": 34.59, "Hartree–Fock": 37.84, "MP2": 33.63, "CCSD(T)": 34.59, "ZBL": 73.12, "Kr–C": 60.96, "Molière": 82.89}, {"distance_Å": 1.2, "r²SCAN": 17.71, "LDA": 15.34, "PBE0": 17.87, "ωB97M-V": 18.19, "Hartree–Fock": 21.37, "MP2": 17.34, "CCSD(T)": 18.19, "ZBL": 50.14, "Kr–C": 40.69, "Molière": 54.55}, {"distance_Å": 1.3, "r²SCAN": 7.721, "LDA": 5.587, "PBE0": 7.937, "ωB97M-V": 8.201, "Hartree–Fock": 11.28, "MP2": 7.476, "CCSD(T)": 8.201, "ZBL": 34.95, "Kr–C": 27.44, "Molière": 36.15}, {"distance_Å": 1.4, "r²SCAN": 1.862, "LDA": -0.068, "PBE0": 2.125, "ωB97M-V": 2.33, "Hartree–Fock": 5.303, "MP2": 1.747, "CCSD(T)": 2.339, "ZBL": 24.74, "Kr–C": 18.66, "Molière": 24.1}, {"distance_Å": 1.5, "r²SCAN": -1.399, "LDA": -3.153, "PBE0": -1.102, "ωB97M-V": -0.954, "Hartree–Fock": 1.915, "MP2": -1.372, "CCSD(T)": -0.924, "ZBL": 17.76, "Kr–C": 12.77, "Molière": 16.14}, {"distance_Å": 1.6, "r²SCAN": -3.067, "LDA": -4.67, "PBE0": -2.748, "ωB97M-V": -2.657, "Hartree–Fock": 0.106, "MP2": -2.876, "CCSD(T)": -2.593, "ZBL": 12.91, "Kr–C": 8.786, "Molière": 10.87}], "closest_approach": {"about": "The turning point of a head-on collision with that energy in the centre-of-mass frame, by interpolating each method's energies.", "values": [{"energy_eV": 1, "distance_Å": {"r²SCAN": 1.421, "LDA": 1.376, "PBE0": 1.428, "ωB97M-V": 1.433, "Hartree–Fock": 1.533, "MP2": 1.419, "CCSD(T)": 1.434, "ZBL": 2.543, "Kr–C": 2.202, "Molière": 2.221}, "formulas'_errors_in_%_of_r²SCAN's_distance": {"ZBL": 78.9, "Kr–C": 55.0, "Molière": 56.3}, "of_the_methods_but_Hartree–Fock": {"spread_in_%_of_r²SCAN's_distance": 4.1, "against_ZBL": "all stop the atoms closer together"}}, {"energy_eV": 3, "distance_Å": {"r²SCAN": 1.375, "LDA": 1.339, "PBE0": 1.381, "ωB97M-V": 1.385, "Hartree–Fock": 1.464, "MP2": 1.372, "CCSD(T)": 1.385, "ZBL": 2.108, "Kr–C": 1.894, "Molière": 1.932}, "formulas'_errors_in_%_of_r²SCAN's_distance": {"ZBL": 53.3, "Kr–C": 37.7, "Molière": 40.4}, "of_the_methods_but_Hartree–Fock": {"spread_in_%_of_r²SCAN's_distance": 3.4, "against_ZBL": "all stop the atoms closer together"}}, {"energy_eV": 10, "distance_Å": {"r²SCAN": 1.272, "LDA": 1.248, "PBE0": 1.274, "ωB97M-V": 1.278, "Hartree–Fock": 1.317, "MP2": 1.269, "CCSD(T)": 1.278, "ZBL": 1.683, "Kr–C": 1.565, "Molière": 1.621}, "formulas'_errors_in_%_of_r²SCAN's_distance": {"ZBL": 32.3, "Kr–C": 23.0, "Molière": 27.4}, "of_the_methods_but_Hartree–Fock": {"spread_in_%_of_r²SCAN's_distance": 2.3, "against_ZBL": "all stop the atoms closer together"}}, {"energy_eV": 30, "distance_Å": {"r²SCAN": 1.121, "LDA": 1.108, "PBE0": 1.122, "ωB97M-V": 1.123, "Hartree–Fock": 1.142, "MP2": 1.118, "CCSD(T)": 1.124, "ZBL": 1.344, "Kr–C": 1.277, "Molière": 1.346}, "formulas'_errors_in_%_of_r²SCAN's_distance": {"ZBL": 19.9, "Kr–C": 13.9, "Molière": 20.0}, "of_the_methods_but_Hartree–Fock": {"spread_in_%_of_r²SCAN's_distance": 1.4, "against_ZBL": "all stop the atoms closer together"}}, {"energy_eV": 100, "distance_Å": {"r²SCAN": 0.907, "LDA": 0.901, "PBE0": 0.906, "ωB97M-V": 0.907, "Hartree–Fock": 0.912, "MP2": 0.905, "CCSD(T)": 0.906, "ZBL": 1.02, "Kr–C": 0.982, "Molière": 1.056}, "formulas'_errors_in_%_of_r²SCAN's_distance": {"ZBL": 12.6, "Kr–C": 8.3, "Molière": 16.5}, "of_the_methods_but_Hartree–Fock": {"spread_in_%_of_r²SCAN's_distance": 0.7, "against_ZBL": "all stop the atoms closer together"}}, {"energy_eV": 300, "distance_Å": {"r²SCAN": 0.703, "LDA": 0.701, "PBE0": 0.703, "ωB97M-V": 0.703, "Hartree–Fock": 0.704, "MP2": 0.702, "CCSD(T)": 0.703, "ZBL": 0.766, "Kr–C": 0.74, "Molière": 0.806}, "formulas'_errors_in_%_of_r²SCAN's_distance": {"ZBL": 8.9, "Kr–C": 5.3, "Molière": 14.6}, "of_the_methods_but_Hartree–Fock": {"spread_in_%_of_r²SCAN's_distance": 0.3, "against_ZBL": "all stop the atoms closer together"}}, {"energy_eV": 1000, "distance_Å": {"r²SCAN": 0.503, "LDA": 0.503, "PBE0": 0.503, "ωB97M-V": 0.504, "Hartree–Fock": 0.504, "MP2": 0.503, "CCSD(T)": 0.503, "ZBL": 0.531, "Kr–C": 0.516, "Molière": 0.556}, "formulas'_errors_in_%_of_r²SCAN's_distance": {"ZBL": 5.5, "Kr–C": 2.5, "Molière": 10.5}, "of_the_methods_but_Hartree–Fock": {"spread_in_%_of_r²SCAN's_distance": 0.2, "against_ZBL": "all stop the atoms closer together"}}, {"energy_eV": 3000, "distance_Å": {"r²SCAN": 0.3432, "LDA": 0.3429, "PBE0": 0.3432, "ωB97M-V": 0.3433, "Hartree–Fock": 0.3433, "MP2": 0.3431, "CCSD(T)": 0.3432, "ZBL": 0.3599, "Kr–C": 0.3507, "Molière": 0.3636}, "formulas'_errors_in_%_of_r²SCAN's_distance": {"ZBL": 4.9, "Kr–C": 2.2, "Molière": 5.9}, "of_the_methods_but_Hartree–Fock": {"spread_in_%_of_r²SCAN's_distance": 0.1, "against_ZBL": "all stop the atoms closer together"}}]}, "momentum_transfer_cross_section": {"about": "The classical scattering integral of 1 − cos θ over the impact area, at that energy in the centre-of-mass frame, by our own quadrature. A calculated curve counts only where it's positive, so the pair's attraction is left out. The nuclear stopping is the energy that the moving atom loses to one at rest, integrated over the impact area, and so is that area times half its loss in a head-on collision. It's for the elements' mean masses, and leaves out electronic stopping.", "values": [{"energy_eV": 100, "area_Å²": {"r²SCAN": 3.01, "LDA": 2.96, "PBE0": 3.01, "ωB97M-V": 3.01, "Hartree–Fock": 3.06, "MP2": 2.99, "CCSD(T)": 3.01, "ZBL": 3.88, "Kr–C": 3.57, "Molière": 4.08}, "formulas'_errors_in_%_of_r²SCAN's_area": {"ZBL": 28.8, "Kr–C": 18.8, "Molière": 35.5}, "nuclear_stopping": {"F on Ir": {"energy_in_the_laboratory_eV": 110, "eV_Å²": {"r²SCAN": 54.1, "ZBL": 69.7}}, "Ir on F": {"energy_in_the_laboratory_eV": 1112, "eV_Å²": {"r²SCAN": 548.0, "ZBL": 705.0}}}}, {"energy_eV": 300, "area_Å²": {"r²SCAN": 1.87, "LDA": 1.86, "PBE0": 1.87, "ωB97M-V": 1.87, "Hartree–Fock": 1.88, "MP2": 1.87, "CCSD(T)": 1.87, "ZBL": 2.25, "Kr–C": 2.1, "Molière": 2.47}, "formulas'_errors_in_%_of_r²SCAN's_area": {"ZBL": 20.2, "Kr–C": 12.2, "Molière": 32.1}, "nuclear_stopping": {"F on Ir": {"energy_in_the_laboratory_eV": 330, "eV_Å²": {"r²SCAN": 101.0, "ZBL": 121.0}}, "Ir on F": {"energy_in_the_laboratory_eV": 3335, "eV_Å²": {"r²SCAN": 1020.0, "ZBL": 1230.0}}}}, {"energy_eV": 1000, "area_Å²": {"r²SCAN": 1.0, "LDA": 0.998, "PBE0": 1.0, "ωB97M-V": 1.0, "Hartree–Fock": 1.0, "MP2": 0.999, "CCSD(T)": 1.0, "ZBL": 1.13, "Kr–C": 1.07, "Molière": 1.26}, "formulas'_errors_in_%_of_r²SCAN's_area": {"ZBL": 13.0, "Kr–C": 6.4, "Molière": 25.7}, "nuclear_stopping": {"F on Ir": {"energy_in_the_laboratory_eV": 1099, "eV_Å²": {"r²SCAN": 180.0, "ZBL": 204.0}}, "Ir on F": {"energy_in_the_laboratory_eV": 11118, "eV_Å²": {"r²SCAN": 1820.0, "ZBL": 2060.0}}}}, {"energy_eV": 3000, "area_Å²": {"r²SCAN": 0.496, "LDA": 0.495, "PBE0": 0.496, "ωB97M-V": 0.497, "Hartree–Fock": 0.496, "MP2": 0.496, "CCSD(T)": 0.496, "ZBL": 0.547, "Kr–C": 0.518, "Molière": 0.582}, "formulas'_errors_in_%_of_r²SCAN's_area": {"ZBL": 10.1, "Kr–C": 4.4, "Molière": 17.3}, "nuclear_stopping": {"F on Ir": {"energy_in_the_laboratory_eV": 3297, "eV_Å²": {"r²SCAN": 268.0, "ZBL": 295.0}}, "Ir on F": {"energy_in_the_laboratory_eV": 33353, "eV_Å²": {"r²SCAN": 2710.0, "ZBL": 2980.0}}}}]}, "electronic_states": {"about": "In r²SCAN. The screening is the energy as a share of the bare nuclei's repulsion. The spin is the excess of electrons with one spin over those with the other, or 2S. Where S² is well over S(S + 1), the determinant mixes several spin states, and its spin needn't be the true ground state's. Other methods' spins are given where their lowest configuration's differs. A dipole is positive if the second atom's end is. The next configuration's energy is over the lowest's, and is given only where one that was run lies within 1 eV. It has to differ in its numbers of σ, π, δ or φ electrons, or of doubly filled orbitals.", "values": [{"distance_Å": 0.2, "screening": 0.216, "electrons": "30 σ, 36 π, 16 δ, 4 φ", "spin": 0, "S²": 0.0, "highest_filled_level_eV": -6.14, "dipole_D": 0.82, "starts_tried": 6}, {"distance_Å": 0.25, "screening": 0.166, "electrons": "30 σ, 36 π, 16 δ, 4 φ", "spin": 0, "S²": 0.0, "highest_filled_level_eV": -6.13, "dipole_D": 0.37, "starts_tried": 7}, {"distance_Å": 0.3, "screening": 0.128, "electrons": "31 σ, 35 π, 16 δ, 4 φ", "spin": 2, "S²": 2.01, "highest_filled_level_eV": -5.3, "dipole_D": 1.37, "next_configuration_eV": 0.52, "starts_tried": 11}, {"distance_Å": 0.35, "screening": 0.0998, "electrons": "31 σ, 35 π, 16 δ, 4 φ", "spin": 2, "S²": 2.01, "highest_filled_level_eV": -5.03, "dipole_D": 1.28, "next_configuration_eV": 0.16, "starts_tried": 11}, {"distance_Å": 0.4, "screening": 0.079, "electrons": "31 σ, 35 π, 16 δ, 4 φ", "spin": 2, "S²": 2.01, "highest_filled_level_eV": -4.92, "dipole_D": 0.97, "next_configuration_eV": 0.17, "starts_tried": 11}, {"distance_Å": 0.45, "screening": 0.0634, "electrons": "31 σ, 35 π, 16 δ, 4 φ", "spin": 2, "S²": 2.01, "highest_filled_level_eV": -4.72, "dipole_D": 0.34, "next_configuration_eV": 0.1, "starts_tried": 12}, {"distance_Å": 0.5, "screening": 0.0512, "electrons": "32 σ, 34 π, 16 δ, 4 φ", "spin": 2, "S²": 2.02, "highest_filled_level_eV": -4.58, "dipole_D": -4.04, "next_configuration_eV": 0.24, "starts_tried": 16}, {"distance_Å": 0.6, "screening": 0.0331, "electrons": "32 σ, 34 π, 16 δ, 4 φ", "spin": 2, "S²": 2.04, "highest_filled_level_eV": -5.33, "dipole_D": -2.57, "starts_tried": 14}, {"distance_Å": 0.7, "screening": 0.0214, "electrons": "32 σ, 34 π, 16 δ, 4 φ", "spin": 2, "S²": 2.03, "highest_filled_level_eV": -4.82, "dipole_D": -2.22, "starts_tried": 12}, {"distance_Å": 0.8, "screening": 0.0141, "electrons": "32 σ, 34 π, 16 δ, 4 φ", "spin": 2, "S²": 2.01, "highest_filled_level_eV": -4.47, "dipole_D": -2.6, "next_configuration_eV": 0.91, "starts_tried": 11}, {"distance_Å": 0.9, "screening": 0.00934, "electrons": "32 σ, 34 π, 16 δ, 4 φ", "spin": 2, "S²": 2.0, "highest_filled_level_eV": -4.08, "dipole_D": -3.33, "next_configuration_eV": 0.85, "starts_tried": 12}, {"distance_Å": 1.0, "screening": 0.00608, "electrons": "32 σ, 34 π, 16 δ, 4 φ", "spin": 2, "S²": 2.01, "highest_filled_level_eV": -3.86, "dipole_D": -3.55, "starts_tried": 13}, {"distance_Å": 1.1, "screening": 0.00377, "electrons": "32 σ, 34 π, 16 δ, 4 φ", "spin": 2, "S²": 2.02, "highest_filled_level_eV": -4.16, "dipole_D": -2.92, "starts_tried": 13}, {"distance_Å": 1.2, "screening": 0.00213, "electrons": "32 σ, 34 π, 16 δ, 4 φ", "spin": 2, "S²": 2.02, "highest_filled_level_eV": -4.81, "dipole_D": -2.01, "starts_tried": 14}, {"distance_Å": 1.3, "screening": 0.00101, "electrons": "32 σ, 34 π, 16 δ, 4 φ", "spin": 2, "S²": 2.03, "highest_filled_level_eV": -5.54, "dipole_D": -1.13, "starts_tried": 15}, {"distance_Å": 1.4, "screening": 0.000261, "electrons": "32 σ, 34 π, 16 δ, 4 φ", "spin": 2, "S²": 2.04, "highest_filled_level_eV": -5.79, "dipole_D": -0.33, "starts_tried": 19}, {"distance_Å": 1.5, "screening": -0.00021, "electrons": "32 σ, 34 π, 16 δ, 4 φ", "spin": 2, "S²": 2.04, "highest_filled_level_eV": -5.71, "dipole_D": 0.41, "next_configuration_eV": 0.78, "starts_tried": 19}, {"distance_Å": 1.6, "screening": -0.000492, "electrons": "32 σ, 34 π, 16 δ, 4 φ", "spin": 2, "S²": 2.06, "highest_filled_level_eV": -5.66, "dipole_D": 1.1, "next_configuration_eV": 0.38, "starts_tried": 18}]}, "convergence_with_the_basis": [{"distance_Å": 0.35, "r²SCAN_eV": {"double_zeta": 2870.1, "triple_zeta": 2846.4, "quadruple_zeta": 2843.8}, "triple_over_quadruple_in_%": 0.1}, {"distance_Å": 0.7, "r²SCAN_eV": {"double_zeta": 312.1, "triple_zeta": 305.4, "quadruple_zeta": 304.3}, "triple_over_quadruple_in_%": 0.3}, {"distance_Å": 1.1, "r²SCAN_eV": {"double_zeta": 34.95, "triple_zeta": 34.16, "quadruple_zeta": 33.99}, "triple_over_quadruple_in_%": 0.5}, {"distance_Å": 1.4, "r²SCAN_eV": {"double_zeta": 2.144, "triple_zeta": 1.862, "quadruple_zeta": 1.825}, "triple_over_quadruple_in_%": 2.0}], "against_VASP": {"about": "How close VASP's PAW files can come. These are other runs than those above: r²SCAN without spin and with Fermi smearing of 0.3 eV, for the pair and its atoms, so that both codes treat spin and occupations alike. The values are free energies. VASP had its PBE-made files, a cubic box of 11 Å and the stated cutoff. Its error is against PySCF with all electrons, and includes those of its frozen cores, its overlapping spheres, its cutoff and its box, and that of PySCF's basis. The box's reached 3.5% in tests with Cs, at 3 eV. VASP's error is given as a percentage only where the all-electron repulsion is over 3 eV. A null is a run that didn't converge or finish, as VASP's may not where its spheres overlap far.", "values": [{"distance_Å": 0.8, "all_electrons_eV": 174.4, "VASP_eV": {"F and Ir at 400 eV": 160.1, "F_h_GW and Ir_sv_GW at 900 eV": 195.9}, "error_in_%": {"F and Ir at 400 eV": -8.2, "F_h_GW and Ir_sv_GW at 900 eV": 12.3}}, {"distance_Å": 0.9, "all_electrons_eV": 102.3, "VASP_eV": {"F and Ir at 400 eV": 97.82, "F_h_GW and Ir_sv_GW at 900 eV": 115.7}, "error_in_%": {"F and Ir at 400 eV": -4.4, "F_h_GW and Ir_sv_GW at 900 eV": 13.1}}, {"distance_Å": 1.0, "all_electrons_eV": 59.57, "VASP_eV": {"F and Ir at 400 eV": 57.54, "F_h_GW and Ir_sv_GW at 900 eV": 67.18}, "error_in_%": {"F and Ir at 400 eV": -3.4, "F_h_GW and Ir_sv_GW at 900 eV": 12.8}}, {"distance_Å": 1.1, "all_electrons_eV": 33.23, "VASP_eV": {"F and Ir at 400 eV": 32.17, "F_h_GW and Ir_sv_GW at 900 eV": 36.85}, "error_in_%": {"F and Ir at 400 eV": -3.2, "F_h_GW and Ir_sv_GW at 900 eV": 10.9}}, {"distance_Å": 1.2, "all_electrons_eV": 16.9, "VASP_eV": {"F and Ir at 400 eV": 16.6, "F_h_GW and Ir_sv_GW at 900 eV": 18.2}, "error_in_%": {"F and Ir at 400 eV": -1.7, "F_h_GW and Ir_sv_GW at 900 eV": 7.7}}, {"distance_Å": 1.3, "all_electrons_eV": 6.96, "VASP_eV": {"F and Ir at 400 eV": 7.181, "F_h_GW and Ir_sv_GW at 900 eV": 7.356}, "error_in_%": {"F and Ir at 400 eV": 3.2, "F_h_GW and Ir_sv_GW at 900 eV": 5.7}}, {"distance_Å": 1.4, "all_electrons_eV": 1.106, "VASP_eV": {"F and Ir at 400 eV": 1.516, "F_h_GW and Ir_sv_GW at 900 eV": 1.243}}, {"distance_Å": 1.5, "all_electrons_eV": -2.228, "VASP_eV": {"F and Ir at 400 eV": -1.845, "F_h_GW and Ir_sv_GW at 900 eV": -2.161}}, {"distance_Å": 1.6, "all_electrons_eV": -4.029, "VASP_eV": {"F and Ir at 400 eV": -3.74, "F_h_GW and Ir_sv_GW at 900 eV": -3.985}}, {"distance_Å": 1.8, "all_electrons_eV": -5.18, "VASP_eV": {"F and Ir at 400 eV": -5.038, "F_h_GW and Ir_sv_GW at 900 eV": -5.153}}, {"distance_Å": 2.0, "all_electrons_eV": -4.891, "VASP_eV": {"F and Ir at 400 eV": -4.824, "F_h_GW and Ir_sv_GW at 900 eV": -4.869}}]}, "run_times": ["a free atom's levels in PySCF, in r²SCAN and then Hartree–Fock, to choose its frozen core, 2 runs (1 atoms): 3 to 10 s each on 16 vCPUs (AMD EPYC).", "all-electron runs of a free atom in PySCF: a search of its configurations in r²SCAN, and then LDA, PBE0, ωB97M-V, Hartree–Fock, MP2 and CCSD(T), 2 runs (1 atoms): 6 to 357 s each on 16 vCPUs (AMD EPYC).", "all-electron runs of the pair at each distance in PySCF: a search of its configurations in r²SCAN, and then LDA, PBE0, ωB97M-V, Hartree–Fock, MP2 and CCSD(T) (2 atoms): 3,684 s on 32 vCPUs (Intel Xeon).", "a search of the pair's configurations, in all-electron Hartree–Fock in PySCF (2 atoms): 1,721 s on 16 vCPUs (Intel Xeon).", "all-electron runs of a free atom in PySCF, from each high-spin filling of its s and d orbitals: r²SCAN, LDA, PBE0, ωB97M-V, Hartree–Fock, MP2 and CCSD(T) (1 atoms): 958 s on 16 vCPUs (AMD EPYC).", "all-electron r²SCAN single points without spin in PySCF, of the pair and its atoms (2 atoms): 122 s on 16 vCPUs (Intel Xeon)."]}